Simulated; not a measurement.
{"formula": "BeS", "space_group": "F-43m", "property": "elastic stiffness", "method": {"name": "r²SCAN, from the stresses under strains of about 1% with the atoms relaxed, at 0 K", "program": "dft", "known_error": "In our tests of r²SCAN on semiconductors and insulators without moments, the bulk modulus was typically 6% from the measured one (167 crystals), and the shear modulus 4%, mostly too high (57)."}, "notes": ["The constants are the independent ones, in Voigt's notation.", "The first three moduli are a polycrystal's, as Hill's means of Reuss's and Voigt's bounds, and they give the sound speeds and the Debye temperature. The hydrostatic bulk modulus is a single crystal's, in the limit of zero pressure. The minimum conductivity is Cahill's estimate of what vibrations alone would carry in the same solid fully disordered, at high temperature, and isn't the crystal's.", "An elastically stable crystal can still have unstable vibrations.", "The remaining notes are on the crystal's structure and ground state.", "The gap in r²SCAN is typically 20 to 30% too narrow, by our tests."], "values": {"bulk_modulus_GPa": 97.4, "shear_modulus_GPa": 70.0, "young_modulus_GPa": 169, "poisson_ratio": 0.21, "elastically_stable": true, "elastic_constants_GPa": {"C11": 165, "C12": 63.8, "C44": 87.2}, "density_g_per_cm3": 2.36, "hydrostatic_bulk_modulus_GPa": 97.4, "bulk_modulus_bounds_GPa": [97.4, 97.4], "shear_modulus_bounds_GPa": [67.5, 72.5], "universal_anisotropy_index": 0.37, "bulk_over_shear_modulus": 1.39, "young_moduli_along_x_y_z_GPa": [129, 129, 129], "linear_compressibilities_along_x_y_z_per_TPa": [3.42, 3.42, 3.42], "longitudinal_sound_speed_km_per_s": 8.98, "transverse_sound_speed_km_per_s": 5.44, "mean_sound_speed_km_per_s": 6.01, "debye_temperature_K": 736, "minimum_lattice_thermal_conductivity_W_per_m_K": 1.9}, "measured": ["The measured bulk modulus is 105 GPa, by compression (quoted by Ayirizia et al., Materials, 2021).", "Crystals usually soften as they warm, so a modulus that is measured at room temperature tends to lie below the true one at 0 K.", "Measured: bulk modulus 105 GPa.", "Measured: density 2.36 g/cm³ (ZnS type)."], "structure": {"cell": {"a": 4.869}, "sites": [["Be", "4a", 0, 0, 0], ["S", "4c", 0.25, 0.25, 0.25]], "relaxed_in": "r²SCAN", "starting_structure": "a measured one from the Crystallography Open Database"}, "ground_state": {"method": "r²SCAN", "program": "dft", "energy_above_hull_meV_per_atom": 0, "magnetic_order": "none"}, "run_times": {"this_property": ["r²SCAN relaxation in a fixed cell for the elastic constants, 2 runs (2 atoms, 9×9×9 k-mesh, 3 steps): 12 to 13 s each on 4 vCPUs (Intel Xeon)."]}}